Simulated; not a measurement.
{"formula": "ScZrNS", "space_group": "R3m", "property": "plasma frequency and Fermi velocity", "method": {"name": "r²SCAN", "program": "The DFT code and BoltzTraP2 26.3.1", "known_error": "In our tests on 28 metals, its plasma frequencies missed the measured ones by 13% in the median and were mostly too high, most of all in the magnets Fe and FeSn, at 1.7 and 2.6 times the measured."}, "notes": ["BoltzTraP2 interpolated the bands from 1030 irreducible k-points. The sums over the Fermi surface are at 300 K, without spin–orbit coupling. The plasma frequency is Drude's, unscreened. All electrons are taken to have one mean free path λ, which isn't calculated. Correlations that make electrons heavier are left out."], "caution": "The crystal's structure or ground state is in some doubt; see the notes after the results.", "values": {"plasma_frequency_eV": 1.87, "rms_fermi_velocity_1e5_m_per_s": 3.58, "resistivity_times_mean_free_path_1e-16_ohm_m2": 52.8, "lowest_plasma_frequency_eV": 1.43, "highest_plasma_frequency_eV": 2.05, "resistivity_times_mean_free_path_along_best_axis_1e-16_ohm_m2": 44.6, "resistivity_times_mean_free_path_along_worst_axis_1e-16_ohm_m2": 83.5}, "structure": {"cell": {"a": 3.357, "c": 18.096}, "sites": [["Sc", "3a", 0, 0, 0], ["Zr", "3a", 0, 0, 0.2013], ["N", "3a", 0, 0, 0.5986], ["S", "3a", 0, 0, 0.7681]], "relaxed_in": "r²SCAN", "starting_structure": "a calculated one from the Alexandria database"}, "ground_state": {"method": "r²SCAN", "program": "dft", "energy_above_hull_meV_per_atom": 103, "magnetic_order": "none"}, "notes_on_the_results": {"notes": ["The plasma frequency is 2.05 eV in the ab plane and 1.43 along c, with a root mean square of 1.87. On their own k-mesh, these sums have 0.15 states per eV and atom at the Fermi level.", "The resistivity times λ is 44.6 × 10⁻¹⁶ Ω m² in the ab plane and 83.5 along c, with a harmonic mean of 52.8.", "The remaining notes are on the crystal's structure and ground state.", "The ground state's bands, in r²SCAN, touch or overlap only slightly, and that functional can close a real gap."]}, "run_times": {"this_property": ["r²SCAN single point with band energies, 4 runs (4 atoms, 864 k-points): from 10 s (bands at 144 k-points) to 15 s (bands at 320 k-points) on 4 vCPUs, summing to 52 s.", "r²SCAN single point with band energies (4 atoms, 864 k-points, bands at 1,030 k-points): 8 s on 16 vCPUs (Intel Xeon).", "BoltzTraP2, band interpolation and Boltzmann transport, 3 runs (4 atoms, 3 bands): from 4 s (144 irreducible k-points) to 8 s (1,030 irreducible k-points) on 4 vCPUs (Intel Xeon), summing to 17 s.", "Together these used 6.7 vCPU-minutes."]}}